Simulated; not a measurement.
{"material": "amorphous Si₆₂Al₃₁B₇ oxide", "nominal_atomic_percent": {"Al": 11.03, "B": 2.49, "O": 64.41, "Si": 22.06}, "how_its_cells_were_made": "The learned potential PET-MAD-S 1.6 cooled 6 melts of about 101 atoms (starting temperature 3900 to 4500 K) at 110 to 120 K/ps, with its pressure corrected to DFT's, to 45% of their starting temperature, and then to 300 K in a few ps. VASP, in r²SCAN+rVV10 without spin, then relaxed each glass's atoms and volume at 0 K. Springs kept the hot anions from pairing. So fast a quench leaves more disorder than a real glass has, and the composition may really crystallise or unmix.", "cell": "Number 5 of 6. One cell's values scatter about the glass's.", "atoms_in_the_cell": {"Al": 11, "B": 3, "O": 65, "Si": 22}, "structure": {"method": "A learned potential's quench, last relaxed in r²SCAN+rVV10 by our DFT code.", "cubic_cell_side_angstrom": 11.169, "positions_angstrom": {"Al": [[10.18, 3.63, 2.64], [8.63, 4.25, 5.23], [9.05, 0.89, 3.72], [1.56, 2.13, 10.6], [0.18, 6.81, 11.0], [10.39, 1.69, 0.82], [9.26, 6.99, 6.91], [9.65, 6.54, 4.26], [9.32, 9.23, 2.41], [4.14, 7.51, 5.52], [5.47, 9.34, 3.42]], "B": [[5.46, 9.37, 7.24], [7.52, 7.48, 2.99], [0.4, 9.47, 0.75]], "O": [[2.66, 8.46, 5.43], [11.02, 1.87, 10.24], [10.02, 3.53, 0.88], [2.49, 8.95, 2.86], [6.27, 9.35, 8.33], [1.43, 10.36, 0.45], [4.06, 10.49, 11.06], [9.17, 0.57, 0.4], [0.58, 6.29, 1.42], [0.16, 3.64, 8.34], [8.47, 7.83, 8.15], [1.92, 2.07, 3.8], [6.62, 11.16, 11.05], [5.16, 2.59, 3.52], [1.81, 3.81, 10.53], [9.87, 1.48, 7.9], [10.56, 6.07, 7.53], [1.44, 4.91, 6.44], [3.84, 5.31, 10.96], [4.57, 7.76, 3.7], [3.25, 3.38, 1.94], [6.06, 6.55, 0.16], [2.61, 6.18, 3.05], [7.0, 8.58, 3.54], [9.27, 4.71, 3.59], [1.75, 6.54, 10.02], [4.15, 7.55, 9.68], [9.2, 10.24, 4.01], [4.69, 10.52, 7.07], [8.26, 9.43, 1.06], [3.12, 4.87, 8.44], [4.93, 1.62, 1.04], [0.06, 8.51, 11.01], [0.74, 1.63, 6.15], [9.37, 1.46, 5.3], [7.96, 4.9, 0.49], [3.86, 5.89, 6.0], [5.37, 10.35, 2.09], [0.18, 6.38, 4.06], [8.45, 10.1, 9.54], [1.13, 1.97, 1.21], [5.4, 8.37, 6.33], [9.76, 8.13, 5.54], [5.93, 0.99, 5.41], [2.4, 7.22, 7.67], [2.4, 0.85, 9.84], [10.93, 9.63, 1.94], [4.23, 10.32, 4.47], [0.81, 4.12, 2.77], [7.45, 1.35, 3.31], [9.03, 3.44, 9.65], [2.3, 9.32, 9.38], [8.54, 6.0, 5.6], [1.62, 10.83, 4.57], [5.72, 4.2, 1.54], [10.15, 5.72, 10.45], [3.31, 1.22, 5.85], [10.1, 3.88, 6.08], [7.19, 3.34, 5.11], [10.59, 10.59, 6.29], [6.9, 6.34, 2.57], [8.18, 9.95, 6.69], [10.13, 1.85, 2.68], [8.95, 7.51, 2.93], [3.83, 7.59, 1.12]], "Si": [[6.67, 5.46, 1.22], [1.87, 1.17, 5.12], [10.26, 2.6, 8.98], [1.04, 5.83, 2.85], [9.4, 9.71, 5.63], [5.26, 0.03, 0.74], [4.51, 6.78, 11.05], [6.49, 2.12, 4.35], [2.62, 5.02, 9.96], [2.61, 9.61, 4.35], [1.84, 2.82, 2.41], [4.57, 0.24, 5.76], [4.83, 2.92, 1.98], [2.63, 7.78, 9.15], [7.88, 9.32, 8.23], [3.32, 7.56, 2.63], [10.41, 1.05, 6.43], [8.15, 10.58, 11.09], [2.71, 5.69, 7.08], [11.12, 4.65, 7.06], [9.29, 4.47, 10.89], [2.56, 10.55, 10.46]]}}, "density": {"method": "The volume that VASP's r²SCAN+rVV10 gave after the learned potential's quench.", "known_error": "It was 4% from the measured density (root mean square) in 45 oxide glasses and dense films.", "g_per_cm3": 2.37}, "thermal_conductivity": {"method": "Calculated by the harmonic theory of Allen and Feldman, in r²SCAN+rVV10 without spin, by our plane-wave PAW DFT code. That relaxed the cell's atoms again at its volume, to 0.003 eV/Å, and found its force constants by perturbation theory, at 500 eV and Γ. They were interpolated to 4×4×4 wavevectors, with the long-ranged forces of the Born charges. A mode's diffusivity sums its couplings to the others by the heat flux, and we gave that sum's delta function a Gaussian's standard deviation of 1.5 meV, which is four spacings of the lower half of the modes. The modes have Bose–Einstein statistics, and the structure is frozen at every temperature. Anharmonicity, the long free paths of sound waves, any electrons' heat and a film's interfaces are left out.", "known_error": "It usually reads low, and it failed its check on films. For about 55 bulk oxide glasses at room temperature, it gave a median 0.8 of the measured value, and 0.65 to 1.1 for eight in ten. About a quarter of those were measured as diffusivities, which we multiplied by our own heat capacities. For 19 oxide and nitride films the median was 0.8 too, but that range was 0.5 to 1.6, and it predicted the changes between one laboratory's films no better than assuming none. In–Zn and In–Ga–Zn oxides read 0.45 to 0.75, and no oxide of Hf or Zr could be checked. Other temperatures are nearly unchecked, and the cold values can be much lower still, as Si₃N₄'s was at 100 K.", "at_300_k_w_per_m_k": 0.849, "along_x_y_and_z_at_300_k_w_per_m_k": [0.878, 0.92, 0.749], "by_temperature_w_per_m_k": {"100 K": 0.405, "150 K": 0.573, "200 K": 0.693, "250 K": 0.782, "300 K": 0.849, "400 K": 0.941, "500 K": 0.999, "600 K": 1.04}}, "dielectric_response": {"method": "Perturbation theory in r²SCAN+rVV10 by our DFT code, on a shifted 2×2×2 mesh, with the ions' part from the harmonic modes at Γ. One soft mode can dominate that part in a cell.", "known_error": "These weren't themselves checked against measurements. In 356 oxide cells both constants were a median 2% above those of a method in VASP, whose static constant erred by about 25% against measured oxides. That one was 1.6 to 1.8 times too high for five of nine films with much La or Zr, and only 0.4 to 0.6 of the four highest measured constants, those of Nb₂O₅, SrTa₂O₆, LaLuO₃ and a bismuth borate.", "electronic_dielectric_constant": 2.27, "static_dielectric_constant": 4.51, "mean_born_charges_e": {"Al": 2.64, "B": 2.13, "O": -1.62, "Si": 3.18}}, "run_times": ["r²SCAN+rVV10 relaxation, perturbation theory with a field and Allen–Feldman sums in our DFT code (101 atoms): 433 s on 16 vCPUs (AMD EPYC)."]}